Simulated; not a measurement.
{"formula": "CsBaBiCl6", "space_group": "P-31c", "property": "electric field gradients and quadrupole couplings", "method": {"name": "r²SCAN+rVV10", "program": "dft", "known_error": "In our tests on 74 crystals, 83 quadrupole couplings of various elements lay typically 10% from the measured ones, and within 25% four times in five, though small ones can be far off."}, "notes": ["The gradients are for atoms at rest. Vzz is the tensor's principal value of largest size. A coupling is the size of eQVzz/h, for the isotope's tabulated quadrupole moment Q (Stone, IAEA, INDC(NDS)-0833, 2021, and for Bi arXiv:2503.19488). The gradients are calculated with harder PAW data than usual, which can change the gradients at elements other than Bi by about a tenth.", "Spin–orbit coupling is left out, which can move the gradients at and beside Bi. In our tests it moved some heavy elements' by next to nothing, and Bi's in Bi₂Se₃ by over half.", "The remaining notes are on the crystal's structure and ground state.", "Without spin–orbit coupling, the gap in r²SCAN+rVV10 of a compound of Pb, Bi or Po can be far wider than the real one, as it is in PbTe and Bi₂Te₃.", "With spin–orbit coupling a gap in r²SCAN+rVV10 is usually too narrow, so it needn't be nearer the real one than the gap without."], "values": {"sites": {"Cs": {"Vzz_1e21_V_per_m2": 2.61, "asymmetry": 0.0, "isotope": "133Cs", "quadrupole_coupling_size_MHz": 0.217, "highest_NQR_line_MHz": 0.046}, "Ba": {"Vzz_1e21_V_per_m2": 5.99, "asymmetry": 0.0, "isotope": "137Ba", "quadrupole_coupling_size_MHz": 34.2, "highest_NQR_line_MHz": 17.1}, "Bi": {"Vzz_1e21_V_per_m2": 0.94, "asymmetry": 0.0, "Vzz_axis": "along c", "isotope": "209Bi", "quadrupole_coupling_size_MHz": 9.55, "highest_NQR_line_MHz": 1.59}, "Cl": {"Vzz_1e21_V_per_m2": 8.61, "asymmetry": 0.21, "isotope": "35Cl", "quadrupole_coupling_size_MHz": 17.0, "highest_NQR_line_MHz": 8.57}}}, "structure": {"cell": {"a": 7.745, "c": 13.319}, "sites": [["Cs", "2b", 0, 0, 0], ["Ba", "2c", "1/3", "2/3", 0.25], ["Bi", "2d", "2/3", "1/3", 0.25], ["Cl", "12i", 0.0332, 0.3935, 0.6327]], "relaxed_in": "r²SCAN+rVV10", "starting_structure": "a calculated one from the Alexandria database"}, "ground_state": {"method": "r²SCAN+rVV10", "program": "dft", "energy_above_hull_meV_per_atom": 97, "magnetic_order": "none"}, "notes_on_the_results": {"notes": ["By Löwdin's projections, Bi's p orbital along the axis of Vzz holds 0.59 electrons, and the two across it 0.60 each on average. These counts move charge from anions to cations, so they compare only between sites with like neighbours, and to about 0.03 electron. In our tests an imbalance of under 0.2 electron followed the gradient poorly."]}, "run_times": {"this_property": ["r²SCAN+rVV10 single point with electric field gradients (18 atoms, 75 k-points, 800 eV cutoff): 89 s on 16 vCPUs (Intel Xeon).", "r²SCAN+rVV10 single point (18 atoms, 75 k-points): 23 s on 16 vCPUs (Intel Xeon).", "Together these used 30 vCPU-minutes."]}}